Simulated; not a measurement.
{"reaction": "[Fe(C₆H₄O₂)₂(H₂O)₂]⁻ + C₆H₄O₂²⁻ ⇌ [Fe(C₆H₄O₂)₃]³⁻ + 2 H₂O", "what": "Binding of C₆H₄O₂²⁻, to give Fe(III) with 3 × catecholate, at a net charge of −3", "ligand": {"name": "catecholate", "as_a_neutral_molecule": "C₆H₆O₂", "SMILES_without_its_movable_protons,_and_with_its_donors_numbered": "[O-:1]c1ccccc1[O-:2]"}, "about": "An equilibrium in water at 25 °C and infinite dilution, of the sort that decides what wet etches, cleans and polishes dissolve and keep in solution. A complex here has one central atom, and is given in its lowest form found, with whatever number of bound waters that has. Ions and ligands are crossed to fill series, so many of these species would really precipitate, polymerise or react further, or form too slowly to be seen, and none of that is considered.", "series": ["Binding of C₆H₄O₂²⁻, to give M(III) with 3 × catecholate, at a net charge of −3", "Binding of L, with a charge of −2, to give Fe(III) with 3 × L, at a net charge of −3", "Binding of C₆H₄O₂²⁻, to give Fe(III) with n × catecholate, at a net charge of +3 − 2n"], "method": {"solvent": "There are two models of the water, both inside a continuum. The fuller one gives each solute 12 explicit outer waters, beyond any that are bound to its centre. The other has no outer waters. The continuum has no hydrogen bonds, and hydrates small or highly charged ions too weakly, so without outer waters a reaction that neutralises charge is often too favourable by many powers of ten.", "structures": "The learned potential OrbMol-v2, with a cheap continuum and corrections from DFT, searched the number of bound waters, the donors, the protons' places, the shape and the conformation. The lowest forms were then relaxed in B3LYP-D4 by PySCF, in C-PCM water with SMD's radii, with def2-SVP on H to F, def2-TZVP on heavier atoms (less the main groups' f functions), and diffuse functions on N, chalcogens and halogens. They were ranked by their free energy in ωB97M-V, the main method, less 8 kJ/mol for each bound water, which is our estimate of its gain from outer waters. The lowest was given outer waters, as were any close second and any likely form with one or two more bound waters, which may last only among outer ones. The lowest of those was then taken, by that method and the potential's vibrations, or by DFT's own where those were in doubt. It's used in every method. The model with no outer waters uses the form from which that cluster was begun, which needn't be its own lowest. Except under its clusters, a species is described below as it is with no outer waters.", "outer_waters": "The learned potential searched about 250 arrangements of the outer waters on that form, and B3LYP-D4 relaxed the whole of the likeliest cluster in which the solute keeps its protons and ligands. Its vibrations are from one-sided differences of DFT's forces, less the potential's estimate of their anharmonic error. A solute X has the chemical potential of X(H₂O)₁₂, less that of (H₂O)₁₂ at a twelfth of the liquid's concentration. One minimum so stands for the liquid's many arrangements. Bound waters may come off as it relaxes, which leaves more than 12 outer ones, and those further ones are subtracted at water's own chemical potential. The solute's conformation isn't searched again among the waters, so it may keep an inner hydrogen bond that they would really open. A free ligand, or an ion with only water's ligands, usually has the mean of two or three independent searches. Any CCSD(T) value with outer waters is ωB97M-V's, plus what CCSD(T) changes in the reaction without them, in which each proton is for this counted as H₃O⁺ less H₂O. There is none if a species has another form among the waters.", "free_energies": "All methods share the terms for nuclear motion: a rigid rotor with B3LYP-D4's unscaled harmonic vibrations, from differences of its forces, with Grimme's free-rotor entropy for modes under about 100 cm⁻¹. Small imaginary wavenumbers, which waters' nearly free turns often give, count as real. The terms include the spin's multiplicity and the symmetry number, which for a complex and its clusters is that of its donors on the nearest ideal polyhedron, halved if it's chiral and its ligand isn't. A linear complex has the whole molecule's, if that is larger. Other forms, conformers and orbital degeneracy aren't counted. Solutes are at 1 mol/L, and water is the pure liquid.", "stand_ins": "So it searched again, with a closed-shell element standing in for the centre, for the forms and outer waters of [Fe(C₆H₄O₂)₂(H₂O)₂]⁻, and for the forms and outer waters of [Fe(C₆H₄O₂)₃]³⁻. DFT relaxed both results with the real element, and the second was taken if it was clearly lower or a new form.", "energies": "Final energies are single points by PySCF, in the def2-TZVPD basis with density fitting, in SMD's continuum of water at 25 °C, with SMD18's radii for Br and I and at least 2 Å for each metal. Elements past Kr have def2's scalar-relativistic core potentials, and there is no other relativity, no spin–orbit coupling and no counterpoise correction. The second continuum is C-PCM, with 1.2 times the van der Waals radii (1.32 Å for H, and at least 2.4 Å for metals) and no surface tensions. The values in a vacuum are on the same structures. There most ions with two or more negative charges don't bind their last electrons, which only the basis holds in. Open shells are unrestricted. Several fillings of the centre's open shell were tried where its levels lie close.", "water": "With outer waters, a water molecule's chemical potential is the step from (H₂O)₁₂ to (H₂O)₁₃, by the means of about 16 searches of each. Without them, it's that of one molecule in the continuum, at 55.34 mol/L.", "properties": "Charges, spins and Wiberg's bond orders are of ωB97M-V's orbitals in SMD, in intrinsic atomic orbitals that are built on the free atoms' Hartree–Fock orbitals. The frontier levels are that calculation's too, where the lowest empty one is often a diffuse state, and the dipole is about the centre of mass.", "tests": "Of 464 species that were searched again with twice the starts, 13 came out over 14 kJ/mol lower with outer waters, which is 2.5 powers of ten in a constant, and 13 as much higher. The largest fall was 25 kJ/mol. Of 925 searches of outer waters on ions that had several, 1 ended over 25 kJ/mol above their middle one, or the lower of two. Such a stray is left out, but wouldn't be noticed in a complex with a ligand, which nearly always has only one. In 189 reactions with no outer waters, ωB97M-V/def2-QZVPPD was 2.9 kJ/mol from the main method on average (4.2% of their free energies' mean size). In 189 reactions with no outer waters, ωB97M-V by Psi4 was 0.9 kJ/mol from the main method on average (1.3% of their free energies' mean size).", "runs": "The runs below include those on rival forms, whose warnings needn't apply to the forms that are used."}, "results": [{"model": "with 12 outer waters", "equation": "[Fe(C₆H₄O₂)₂(H₂O)₂]⁻ + C₆H₄O₂²⁻ ⇌ [Fe(C₆H₄O₂)₃]³⁻ + 2 H₂O", "known_error": "Against 553 binding constants that were measured, or follow from measured constants, ωB97M-V's values with 12 outer waters were 2.5 powers of ten off on average (50% of their mean size), with a mean error of +1.8. The other methods' average misses were: PBE0-D3(BJ) 3.3, r²SCAN-D4 2.9, CCSD(T) 2.5 (on 131). Between like-charged cases that differ only in the ion or the ligand, the 2741 changes were off by 67% of their measured mean size, and 92% of the 1754 of a power of ten or more had the right sign. Within one oxidation state, the 2708 changes were off by 67% of their measured mean size, and 92% of the 1736 of a power of ten or more had the right sign. The check of ωB97M-V, whose marks were 2 powers of ten, 50% and 85%, was missed. For the 172 with a ligand that we class, like this one, as binding by two donors, the mean error was +2.3, with a standard deviation of 1.8. For the 3 with this case's charges, the mean error was +1.6. For the 19 with this ion, the mean error was +2.4, with a standard deviation of 4.2. For the 9 with this ligand, the mean error was +2.7, with a standard deviation of 2.2.", "scatter": "Independent searches of one solute's outer waters scatter by about 6 kJ/mol, which here is a standard deviation of about 1.5 in the value.", "log₁₀ K of binding": {"ωB97M-V": 11.3, "PBE0-D3(BJ)": 10.8, "r²SCAN-D4": 9.9}, "agreement": "The 3 methods agree in sign, and span 1.4, or 12% of ωB97M-V's value. They share the structures and the model of the water, whose errors aren't in that spread."}, {"model": "with no outer waters", "equation": "[Fe(C₆H₄O₂)₂(H₂O)₂]⁻ + C₆H₄O₂²⁻ ⇌ [Fe(C₆H₄O₂)₃]³⁻ + 2 H₂O", "known_error": "Against 553 binding constants that were measured, or follow from measured constants, ωB97M-V's values with no outer waters were 9.3 powers of ten off on average (185% of their mean size), with a mean error of +9.3. The other methods' average misses were: PBE0-D3(BJ) 10.0, r²SCAN-D4 10.1, LC-ωPBE-D3(BJ) 10.4, CCSD(T) 9.1 (on 188). Between like-charged cases that differ only in the ion or the ligand, the 2741 changes were off by 121% of their measured mean size, and 93% of the 1754 of a power of ten or more had the right sign. Within one oxidation state, the 2708 changes were off by 120% of their measured mean size, and 93% of the 1736 of a power of ten or more had the right sign. The check of ωB97M-V, whose marks were 2 powers of ten, 50% and 85%, was missed. For the 172 with a ligand that we class, like this one, as binding by two donors, the mean error was +9.8, with a standard deviation of 4.6. For the 3 with this case's charges, the mean error was +9.1. For the 19 with this ion, the mean error was +18.2, with a standard deviation of 9.7. For the 9 with this ligand, the mean error was +15.7, with a standard deviation of 6.3.", "log₁₀ K of binding": {"ωB97M-V": 20.2, "PBE0-D3(BJ)": 19.1, "r²SCAN-D4": 18.9, "LC-ωPBE-D3(BJ)": 20.1}, "agreement": "The 4 methods agree in sign, and span 1.3, or 6% of ωB97M-V's value. They share the structures and the model of the water, whose errors aren't in that spread.", "in_another_continuum": {"ωB97M-V in C-PCM": 24.4}}], "free_energy's_parts_kJ_per_mol": {"ωB97M-V energy in a vacuum": 147.4, "ωB97M-V SMD solvation": -262.8, "B3LYP-D4 nuclear motion, with spin and symmetry": 0.1, "total with no outer waters": -115.3, "ωB97M-V change to the model with outer waters": 50.9, "total with 12 outer waters": -64.4}, "species": [{"species": "[Fe(C₆H₄O₂)₂(H₂O)₂]⁻", "spin": "sextet", "spins_tried": ["sextet"], "ωB97M-V_⟨S²⟩": 8.759, "coordination_number": 6, "shape": "distorted octahedral", "opposite_each_other": ["H₂O and phenolic O of C₆H₄O₂", "H₂O and phenolic O of C₆H₄O₂", "phenolic O of C₆H₄O₂ and phenolic O of C₆H₄O₂"], "bonds_to_the_centre": [{"donor": "phenolic O of C₆H₄O₂", "B3LYP-D4_lengths_Å": [1.986, 1.988, 1.993, 1.994], "ωB97M-V_bond_orders": [0.39, 0.36, 0.39, 0.35]}, {"donor": "H₂O", "B3LYP-D4_lengths_Å": [2.228, 2.234], "ωB97M-V_bond_orders": [0.14, 0.14]}], "ωB97M-V_charges_e": {"Fe": 1.82, "C₆H₄O₂, on average": -1.49, "H₂O, on average": 0.08}, "ωB97M-V_spin_on_the_centre": 4.24, "most_positive_proton": {"on": "O", "ωB97M-V_charge_e": 0.432, "B3LYP-D4_bond_length_Å": 0.971}, "ωB97M-V_levels_eV": {"highest filled": -7.317, "lowest empty": -0.208}, "ωB97M-V_dipole_D": 9.78, "ωB97M-V_SMD_solvation_energy_kJ_per_mol": -299.8, "B3LYP-D4_zero_point_energy_kJ_per_mol": 580.4, "symmetry_number": 1.0, "searched": {"relaxations by the learned potential": 1536, "constitutions ranked by DFT": 121, "forms that DFT began to relax": 34}, "other_forms": [{"form": "[Fe(C₆H₄O₂)(C₆H₅O₂)(OH)(H₂O)]⁻", "spin": "sextet", "shape": "square pyramidal", "donors": {"phenolic O of C₆H₄O₂": 2, "phenolic O of C₆H₅O₂": 1, "H₂O": 1, "OH": 1}, "the_ligands'_movable_protons_are_on": {"phenolic O": 1}, "free_energy_above_it_with_no_outer_waters_kJ_per_mol": {"ωB97M-V": 14.4, "PBE0-D3(BJ)": 12.4, "r²SCAN-D4": 19.5, "LC-ωPBE-D3(BJ)": 8.9}}, {"form": "[Fe(C₆H₄O₂)₂(H₂O)]⁻", "spin": "sextet", "shape": "trigonal bipyramidal", "donors": {"phenolic O of C₆H₄O₂": 4, "H₂O": 1}, "free_energy_above_it_with_no_outer_waters_kJ_per_mol": {"ωB97M-V": 8.0, "PBE0-D3(BJ)": 2.7, "r²SCAN-D4": 9.4, "LC-ωPBE-D3(BJ)": 1.1}}], "forms_compared_with_outer_waters": {"about": "Each is from its own search, and as DFT left it. Their free energies are by ωB97M-V and the learned potential's vibrations, and are unsure by about 10 kJ/mol. ", "forms": [{"form": "[Fe(C₆H₄O₂)₂(H₂O)₂]⁻", "spin": "sextet", "shape": "octahedral", "donors": {"phenolic O of C₆H₄O₂": 4, "H₂O": 2}, "free_energy_kJ_per_mol": 0}, {"form": "[Fe(C₆H₄O₂)(C₆H₅O₂)(OH)(H₂O)]⁻", "spin": "sextet", "shape": "trigonal bipyramidal", "donors": {"phenolic O of C₆H₄O₂": 2, "phenolic O of C₆H₅O₂": 1, "H₂O": 1, "OH": 1}, "the_ligands'_movable_protons_are_on": {"phenolic O": 1}, "free_energy_kJ_per_mol": 29}]}, "its_clusters_with_outer_waters": [{"hydrogen_bonds_given_to_the_outer_waters": 4, "hydrogen_bonds_taken_from_them": 9, "ωB97M-V_charge_on_them_e": -0.32, "B3LYP-D4_bonds_to_the_centre_Å": {"phenolic O of C₆H₄O₂": [2.013, 2.018, 2.018, 2.021], "H₂O": [2.105, 2.192]}, "ωB97M-V_chemical_potential_less_that_with_no_outer_waters_kJ_per_mol": -57.7}]}, {"species": "C₆H₄O₂²⁻", "spin": "singlet", "ωB97M-V_most_negative_donor's_charge_e": -0.92, "ωB97M-V_levels_eV": {"highest filled": -6.271, "lowest empty": 1.374}, "ωB97M-V_dipole_D": 12.17, "ωB97M-V_SMD_solvation_energy_kJ_per_mol": -926.7, "B3LYP-D4_zero_point_energy_kJ_per_mol": 218.0, "symmetry_number": 2, "searched": {"relaxations by the learned potential": 132, "constitutions ranked by DFT": 1, "forms that DFT began to relax": 3}, "its_clusters_with_outer_waters": [{"hydrogen_bonds_given_to_the_outer_waters": 0, "hydrogen_bonds_taken_from_them": 6, "ωB97M-V_charge_on_them_e": -0.68, "ωB97M-V_chemical_potential_less_that_with_no_outer_waters_kJ_per_mol": -67.7}, {"hydrogen_bonds_given_to_the_outer_waters": 0, "hydrogen_bonds_taken_from_them": 6, "ωB97M-V_charge_on_them_e": -0.68, "ωB97M-V_chemical_potential_less_that_with_no_outer_waters_kJ_per_mol": -67.4}, {"hydrogen_bonds_given_to_the_outer_waters": 0, "hydrogen_bonds_taken_from_them": 6, "ωB97M-V_charge_on_them_e": -0.65, "ωB97M-V_chemical_potential_less_that_with_no_outer_waters_kJ_per_mol": -65.4}]}, {"species": "[Fe(C₆H₄O₂)₃]³⁻", "spin": "sextet", "spins_tried": ["sextet"], "ωB97M-V_⟨S²⟩": 8.757, "coordination_number": 6, "shape": "octahedral", "bonds_to_the_centre": [{"donor": "phenolic O of C₆H₄O₂", "B3LYP-D4_lengths_Å": [2.049, 2.049, 2.05, 2.051, 2.051, 2.051], "ωB97M-V_bond_orders": [0.29, 0.29, 0.29, 0.29, 0.29, 0.29]}], "ωB97M-V_charges_e": {"Fe": 1.83, "C₆H₄O₂, on average": -1.61}, "ωB97M-V_spin_on_the_centre": 4.26, "ωB97M-V_levels_eV": {"highest filled": -6.777, "lowest empty": 0.576}, "ωB97M-V_dipole_D": 0.1, "ωB97M-V_SMD_solvation_energy_kJ_per_mol": -1427.8, "B3LYP-D4_zero_point_energy_kJ_per_mol": 677.4, "symmetry_number": 3.0, "searched": {"relaxations by the learned potential": 224, "constitutions ranked by DFT": 32, "forms that DFT began to relax": 7}, "B3LYP-D4_harmonic_wavenumbers_cm⁻¹": "14 15 31 58 63 71 127 158 159 182 188 188 207 209 221 247 291 293 314 328 330 465 466 469 470 472 501 517 518 531 580 584 584 601 601 602 608 608 615 749 750 750 759 760 761 802 802 806 860 860 861 874 874 877 928 929 930 970 972 972 1039 1039 1040 1104 1104 1104 1140 1140 1140 1233 1233 1234 1283 1283 1290 1290 1292 1293 1360 1360 1360 1469 1469 1470 1505 1506 1507 1606 1606 1607 1612 1612 1612 3153 3153 3153 3159 3159 3159 3168 3168 3168 3181 3181 3182", "B3LYP-D4_atoms_Å": "Fe 0.000 0.000 0.000; O -0.242 -1.442 -1.439; C 0.900 -2.037 -1.782; C 0.995 -3.064 -2.733; C 2.236 -3.653 -3.032; C 3.394 -3.215 -2.383; C 3.319 -2.184 -1.430; C 2.090 -1.585 -1.118; O 1.946 -0.600 -0.231; H 0.084 -3.399 -3.237; H 2.290 -4.455 -3.773; H 4.361 -3.673 -2.611; H 4.220 -1.833 -0.917; O -0.209 -1.187 1.659; C -1.471 -1.284 2.080; C -1.868 -2.035 3.196; C -3.222 -2.099 3.573; C -4.187 -1.410 2.834; C -3.807 -0.650 1.714; C -2.462 -0.574 1.323; O -2.028 0.133 0.279; H -1.105 -2.572 3.768; H -3.514 -2.692 4.445; H -5.241 -1.459 3.123; H -4.556 -0.105 1.130; O -0.054 1.488 -1.408; C 0.287 2.683 -0.923; C 0.319 3.858 -1.687; C 0.700 5.081 -1.106; C 1.054 5.135 0.244; C 1.026 3.966 1.027; C 0.645 2.738 0.466; O 0.583 1.595 1.149; H 0.042 3.806 -2.744; H 0.717 5.988 -1.717; H 1.353 6.084 0.699; H 1.301 3.998 2.086", "its_clusters_with_outer_waters": [{"hydrogen_bonds_given_to_the_outer_waters": 0, "hydrogen_bonds_taken_from_them": 9, "ωB97M-V_charge_on_them_e": -0.75, "B3LYP-D4_bonds_to_the_centre_Å": {"phenolic O of C₆H₄O₂": [2.03, 2.032, 2.045, 2.049, 2.066, 2.07]}, "ωB97M-V_chemical_potential_less_that_with_no_outer_waters_kJ_per_mol": -91.7}], "the_first_cluster's_B3LYP-D4_atoms_Å": "Fe 0.000 0.000 0.000; O -0.016 -1.350 -1.541; C 1.211 -1.786 -1.881; C 1.452 -2.659 -2.949; C 2.762 -3.068 -3.246; C 3.833 -2.605 -2.476; C 3.603 -1.734 -1.400; C 2.300 -1.324 -1.090; O 2.004 -0.498 -0.070; H 0.608 -3.014 -3.545; H 2.938 -3.749 -4.083; H 4.854 -2.920 -2.708; H 4.433 -1.368 -0.791; O -0.363 -1.279 1.534; C -1.647 -1.332 1.903; C -2.118 -2.091 2.984; C -3.485 -2.097 3.303; C -4.388 -1.340 2.550; C -3.929 -0.573 1.466; C -2.570 -0.571 1.130; O -2.065 0.112 0.087; H -1.406 -2.679 3.569; H -3.839 -2.695 4.147; H -5.452 -1.339 2.803; H -4.624 0.023 0.868; O 0.113 1.570 -1.306; C 0.352 2.742 -0.708; C 0.496 3.959 -1.389; C 0.752 5.143 -0.678; C 0.864 5.117 0.715; C 0.723 3.907 1.413; C 0.468 2.718 0.717; O 0.324 1.526 1.301; H 0.410 3.971 -2.479; H 0.862 6.085 -1.222; H 1.062 6.040 1.268; H 0.810 3.876 2.502; O -1.193 1.824 -3.648; H -0.676 1.743 -2.801; H -2.095 2.072 -3.347; O 1.293 1.248 3.766; H 0.878 1.385 2.870; H 1.313 0.268 3.855; O 3.640 -1.067 2.052; H 3.871 -0.171 2.379; H 3.056 -0.876 1.275; O -3.628 -0.485 -2.028; H -3.045 -0.229 -1.263; H -2.974 -0.716 -2.733; O -1.489 -3.593 -0.892; H -2.438 -3.347 -0.846; H -1.015 -2.756 -1.105; O 3.854 1.692 2.734; H 2.956 1.605 3.132; H 3.695 1.832 1.772; O -2.846 2.691 0.033; H -2.029 3.215 0.029; H -2.532 1.747 0.084; O -3.773 2.278 -2.567; H -3.479 2.555 -1.668; H -3.877 1.305 -2.468; O -4.240 -2.877 -0.806; H -4.362 -2.575 0.110; H -4.098 -2.033 -1.305; O -1.530 -0.922 -3.745; H -1.399 0.050 -3.858; H -0.967 -1.130 -2.954; O 1.376 -1.575 3.578; H 2.244 -1.493 3.119; H 0.720 -1.525 2.833; O 3.470 1.774 -0.042; H 2.854 2.484 -0.279; H 2.920 0.947 -0.086"}], "run_times": ["a search by a learned potential (OrbMol-v2, with a cheap continuum), with single points by B3LYP-D4 in C-PCM water in PySCF (37 atoms): 1,059 s on 16 vCPUs (Intel Xeon).", "relaxation of the likeliest forms by B3LYP-D4 in C-PCM water, in PySCF, 6 runs (31 to 34 atoms): 1,092 to 2,988 s each on 16 vCPUs (AMD EPYC, Intel Xeon).", "a search by a learned potential (OrbMol-v2, with a cheap continuum), with single points and forces by B3LYP-D4 in C-PCM water in PySCF, 3 runs (37 to 46 atoms): 1,774 to 4,056 s each on 16 vCPUs (AMD EPYC, Intel Xeon).", "a search by a learned potential (OrbMol-v2, with a cheap continuum and a closed-shell stand-in for the centre), with single points by B3LYP-D4 in C-PCM water in PySCF (34 atoms): 781 s on 16 vCPUs (Intel Xeon).", "a search by a learned potential (OrbMol-v2, with a cheap continuum and a closed-shell stand-in for the centre), with single points and forces by B3LYP-D4 in C-PCM water in PySCF, 3 runs (37 to 46 atoms): 1,635 to 4,725 s each on 16 vCPUs (AMD EPYC, Intel Xeon).", "a search by a learned potential (OrbMol-v2, with a cheap continuum), with single points by B3LYP-D4 in C-PCM water in PySCF, 2 runs (3 to 12 atoms): 18 to 85 s each on 8 vCPUs (AMD EPYC).", "relaxation of the likeliest forms by B3LYP-D4 in C-PCM water, in PySCF, 2 runs (3 to 12 atoms): 17 to 85 s each on 4 vCPUs (AMD EPYC).", "vibrations by B3LYP-D4 in C-PCM water, in PySCF, 2 runs (3 to 12 atoms): 5 to 221 s each on 4 vCPUs (AMD EPYC).", "def2-TZVPD single points in PySCF, in four functionals in SMD water, and in ωB97M-V also in C-PCM and a vacuum, 2 runs (3 to 12 atoms): 11 to 171 s each on 4 vCPUs (AMD EPYC).", "def2-TZVPD single points in PySCF, in four functionals in SMD water, and in ωB97M-V also in C-PCM and a vacuum, 6 runs (28 to 31 atoms): 1,836 to 3,363 s each on 8 vCPUs (AMD EPYC, Intel Xeon).", "def2-TZVPD single points in PySCF, in four functionals in SMD water, and in ωB97M-V also in C-PCM and a vacuum, 6 runs (34 to 40 atoms): 1,221 to 4,132 s each on 16 vCPUs (AMD EPYC, Intel Xeon).", "vibrations by B3LYP-D4 in C-PCM water, in PySCF, 5 runs (28 to 37 atoms): 1,254 to 2,076 s each on 32 vCPUs (AMD EPYC, Intel Xeon).", "a search of outer waters by a learned potential (OrbMol-v2, with a cheap continuum), 6 runs (48 to 73 atoms): 1,015 to 2,919 s each on 32 vCPUs (AMD EPYC).", "relaxation with outer waters by B3LYP-D4 in C-PCM water, in PySCF, 6 runs (67 to 73 atoms): 2,004 to 4,093 s each on 32 vCPUs (AMD EPYC, Intel Xeon).", "a search of outer waters by a learned potential (OrbMol-v2, with a cheap continuum), with a closed-shell stand-in for the centre, 3 runs (67 to 73 atoms): 1,827 to 2,076 s each on 32 vCPUs (AMD EPYC).", "def2-TZVPD single points in PySCF, in three functionals in SMD water, 3 runs (67 to 73 atoms): 1,839 to 3,024 s each on 60 vCPUs (Intel Xeon).", "vibrations with outer waters by B3LYP-D4 in C-PCM water, in PySCF, 23 runs (48 to 73 atoms): 985 to 7,029 s each on 32 vCPUs (AMD EPYC, Intel Xeon).", "relaxation with outer waters by B3LYP-D4 in C-PCM water, in PySCF, 3 runs (48 atoms): 545 to 1,096 s each on 16 vCPUs (AMD EPYC).", "def2-TZVPD single points in PySCF, in three functionals in SMD water, 3 runs (48 atoms): 778 to 1,150 s each on 16 vCPUs (AMD EPYC, Intel Xeon).", "relaxation of the likeliest forms by B3LYP-D4 in C-PCM water, in PySCF, 2 runs (40 atoms): 1,230 to 1,335 s each on 32 vCPUs (AMD EPYC, Intel Xeon)."]}